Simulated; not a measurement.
{"formula": "SrPt4Ga2", "space_group": "P4_2/mnm", "property": "electric field gradients and quadrupole couplings", "method": {"name": "r²SCAN", "program": "dft", "known_error": "These runs use's own PAW data, which differ from the ground state's."}, "notes": ["The gradients are for atoms at rest. Vzz is the tensor's principal value of largest size. A coupling is the size of eQVzz/h, for the isotope's tabulated quadrupole moment Q (Stone, IAEA, INDC(NDS)-0833, 2021).", "Spin–orbit coupling is left out, which can move the gradients at and beside Pt. In our tests it moved some heavy elements' by next to nothing, and Bi's in Bi₂Se₃ by over half.", "We haven't compared a gradient at Pt with measurement, so the known error doesn't cover it."], "caution": "Some of these results are doubtful; see the notes after them.", "structure": {"cell": {"a": 7.866, "c": 4.005}, "sites": [["Sr", "2a", 0, 0, 0], ["Pt", "8i", 0.1627, 0.5826, 0], ["Ga", "4f", 0.2741, 0.2741, 0]], "relaxed_in": "r²SCAN", "starting_structure": "a calculated one from the Alexandria database"}, "values": {"sites": {"Sr": {"Vzz_1e21_V_per_m2": -2.25, "asymmetry": 0.85, "isotope": "87Sr", "quadrupole_coupling_size_MHz": 16.6, "highest_NQR_line_MHz": 2.6}, "Pt": {"Vzz_1e21_V_per_m2": -13.1, "asymmetry": 0.44, "Vzz_axis": "at right angles to c (towards a neighbouring Pt)"}, "Ga": {"Vzz_1e21_V_per_m2": 8.77, "asymmetry": 0.1, "isotope": "69Ga", "quadrupole_coupling_size_MHz": 36.2, "highest_NQR_line_MHz": 18.1}}}, "ground_state": {"method": "r²SCAN", "program": "dft", "energy_above_hull_meV_per_atom": 38, "magnetic_order": "none"}, "notes_on_the_results": {"notes": ["By Löwdin's projections in the DFT code, Pt's d orbitals hold 9.02 electrons, and dxy + dx²−y² − (dxz + dyz)/2 − dz² is +0.03, with z along the axis of Vzz. These counts move charge from anions to cations, so they compare only between sites with like neighbours, and to about 0.03 electron. A positive imbalance makes Vzz more positive, but uneven p orbitals, which aren't counted, often outweigh it.", "The gradient at Pt is what is left of large parts that cancel.", "At Sr and Ga, a coarser mesh of k-points may change the gradient by up to a quarter, or by 0.04 × 10²¹ V/m² where it is small.", "Where the asymmetry is near 1, Vzz's sign and axis say little."]}, "run_times": {"this_property": ["r²SCAN single point with electric field gradients (14 atoms, 704 k-points): 2.5 min on 4 vCPUs (Intel Xeon).", "r²SCAN single point with electric field gradients on a coarser k-mesh as a check (14 atoms, 350 k-points): 48 s on 4 vCPUs (Intel Xeon).", "r²SCAN single point (14 atoms, 350 k-points): 29 s on 4 vCPUs (AMD EPYC).", "Together these used 15 vCPU-minutes."]}}